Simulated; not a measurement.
{"formula": "Ti4PdZn", "space_group": "P4/mmm", "property": "relaxed structure and formation energy", "method": {"name": "r²SCAN", "program": "dft", "known_error": "On alloys and other crystals with few anions or none in our tests, it missed measured formation enthalpies by 0.05 eV per atom and volumes by 1.5% on average. Its competing phases and elements may have used one too. Put on one zero, their energies agreed within 0.13 meV per atom in nine of ten, but about one magnetic run in fifty ended in another state."}, "notes": ["A learned potential took the relaxation's first steps, and DFT finished it. No distortion of lower symmetry was looked for, except any that an order of spins or orbitals brings, so the crystal may be unstable against one.", "The hull is built from a list of measured and predicted phases of these elements, in the same method. Most of those were relaxed by a learned potential and then loosely by DFT, which in a few left the potential's cell as it was.", "In our tests the cohesive energies of 22 transition metals missed by 0.4 eV per atom on average, and a compound carries its elements' errors in proportion.", "The states at the Fermi level are averaged over about 0.1 eV.", "A label such as Ti1 counts that element's sites, in the structure's order.", "Our list of phases has no other structure of this formula, so none was compared."], "structure": {"cell": {"a": 3.068, "c": 10.188}, "sites": [["Ti", "2g", 0, 0, 0.3365], ["Ti", "2h", 0.5, 0.5, 0.1643], ["Pd", "1a", 0, 0, 0], ["Zn", "1d", 0.5, 0.5, 0.5]], "relaxed_in": "r²SCAN", "before_relaxation": {"source": "a calculated one, made by putting other elements into a structure from the Materials Project or the Crystallography Open Database and relaxing it with the learned potential PET-OMat", "space_group": "P4/mmm", "cell": {"a": 3.053, "c": 10.474}, "sites": [["Ti", "2g", 0, 0, 0.3345], ["Ti", "2h", 0.5, 0.5, 0.1638], ["Pd", "1a", 0, 0, 0], ["Zn", "1d", 0.5, 0.5, 0.5]]}}, "values": {"formation_energy_eV_per_atom": -0.323, "energy_above_hull_meV_per_atom": 0, "cohesive_energy_eV_per_atom": 4.37, "band_gap_eV": 0.0, "states_at_fermi_level_per_eV_per_atom": 0.7, "unenhanced_sommerfeld_coefficient_mJ_per_K2_per_mol_of_atoms": 1.66, "density_g_per_cm3": 6.29, "volume_Å3_per_atom": 15.98, "magnetic_order": "none", "dimensions_of_bonding": 3, "is_polar": false, "nearest_neighbours_Å": {"Ti–Zn": 2.73, "Ti–Pd": 2.74}, "neighbours": {"Ti1": "4 Zn at 2.73 Å and 9 Ti (4 at 2.79, 4 at 3.07 and 1 at 3.33 Å)", "Ti2": "4 Pd at 2.74 Å and 9 Ti (4 at 2.79, 4 at 3.07 and 1 at 3.35 Å)", "Pd": "8 Ti at 2.74 Å and 4 Pd at 3.07 Å", "Zn": "8 Ti at 2.73 Å and 4 Zn at 3.07 Å"}, "lowest_mixture_of_other_formulas": [{"formula": "Ti8PdZn3", "space_group": "P4/mmm", "share_of_atoms": 0.667, "formation_energy_eV_per_atom": -0.251, "structure_is_by_analogy": true}, {"formula": "Ti2Pd", "space_group": "I4/mmm", "share_of_atoms": 0.333, "formation_energy_eV_per_atom": -0.453, "structure_is_from": "the Materials Project"}], "energy_above_that_mixture_meV_per_atom": -5}, "notes_on_the_results": {"notes": ["The formation energy is relative to ω-Ti (lower in r²SCAN than its usual form), fcc Pd (ferromagnetic in r²SCAN, unlike the real metal; the moments lower it by about 10 meV per atom) and hcp Zn.", "The relaxed crystal is itself among the listed phases, one from OQMD.", "No lower state came from starting with parallel spins."]}, "run_times": {"relaxation_and_ground_state": ["The learned potential PET-MAD, first guess at the structure, which DFT may not use (6 atoms): 11 s on 4 vCPUs (AMD EPYC).", "r²SCAN single point, 5 runs (6 atoms): from 8 s (324 k-points, light settings) to 14 s (972 k-points) on 4 vCPUs (AMD EPYC), summing to 61 s.", "r²SCAN relaxation (6 atoms, 392 k-points, 6 steps): 19 s on 4 vCPUs (AMD EPYC).", "r²SCAN single point with band energies (6 atoms, 486 k-points, bands at 234 k-points): 29 s on 4 vCPUs (AMD EPYC).", "Together these used 8.0 vCPU-minutes."]}}